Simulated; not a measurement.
{"material": "amorphous Si₀.₆B₀.₄O₁.₈ on GaN", "family": "amorphous insulators on GaN and silicon carbide", "design": {"channel": "GaN", "host": "Si", "guest": "B", "share": 0.4, "nitrogen": 0}, "what": "one periodic stack of amorphous Si₀.₆B₀.₄O₁.₈ and GaN(0001), with two interfaces", "formula": "Ga120B18H18N120O90Si27", "method": "Quenched from the melt with the learned potential PET-MAD, and partly relaxed in r²SCAN with the channel's inner planes held. The barriers use this stack's line-up, HSE06 edges for the channel, and dielectric-dependent PBE0 edges for the vibrating glass. The channel is two mirrored halves, whose backs are capped with hydrogen and face each other across a gap.", "check_against_measurements": {"summary": "Barriers for holes were compared with 18 photoemission values from three groups, mostly of simple oxides on GaN. A change of insulator within one group's values was 0.63 eV off, against 1.03 eV for predicting no change, but among the metal oxides alone it was hardly better than predicting no change. Barriers for electrons failed the same check (1.6 eV off, no better than no change), and oxynitrides, the interface's own dipole and the other properties are unchecked.", "properties": {"barrier for holes": {"bar": "missed, with an error in a change of 0.63 eV, where 0.5 was allowed and predicting no change gives 1.03", "least_change_taken_as_resolved": "0.65 eV"}}, "failed": {"barrier for electrons": "an error in a change of 1.63 eV, against a bar of 0.50 and 1.60 for predicting no change"}}, "known_limit": "Against 12 measured cases on GaN and SiC, ten of this method's conduction edges were within about 0.8 eV, as often high as low. MgO's was about 3 eV too low, and that of an oxide of Al and Ti 1.5 eV too high. So a change in the barrier for electrons between insulators was no better than predicting none.", "caveats": ["By our own rule, a cell is partly crystallised if its cations' strongest Bragg peak is over half a perfect crystal's. Glassy ones have 0.15 to 0.4 of it, and some lie between.", "The hybrid's gaps of these glasses can miss those of real films by about 2 eV either way. Silica's is 9.9 eV against a measured 8.9 (Afanas'ev and Stesmans, 2000), and MgO's barriers on GaN are 2.3 eV for holes and 0.1 for electrons, against a measured 1.2 and 2.8 (Supardan and colleagues, 2019)."], "against_photoemission": "This very pair wasn't compared. In the check's SiO₂ on GaN, the barrier for holes is within 0.1 eV of the median of 2 series of measurements (whose values span 1.2 eV). This design may miss by another amount.", "quench_ps": 13.8, "partly_crystallised": false, "strongest_bragg_peak_of_the_cations": 0.182, "barriers_ev": {"electrons": 4.738, "holes": 2.501}, "r2scan_gap_at_one_k_point_ev": 2.36, "largest_force_left_ev_angstrom": 0.332, "structure_from_learned_potential": {"lattice_angstrom": [[9.567, 5.524, 0.0], [-9.567, 5.524, 0.0], [0.0, 0.0, 48.082]], "sites_fractional": [["Ga", 0.0034, 0.5007, 0.5763], ["Ga", 0.1697, 0.8368, 0.585], ["Ga", 0.9942, 0.9936, 0.5867], ["Ga", 0.1658, 0.3336, 0.5837], ["Ga", 0.3346, 0.6644, 0.5837], ["Ga", 0.3369, 0.176, 0.5851], ["Ga", 0.4986, 0.5074, 0.5855], ["Ga", 0.6671, 0.8342, 0.5774], ["Ga", 0.4994, 0.0022, 0.5825], ["Ga", 0.6725, 0.3369, 0.5821], ["Ga", 0.8355, 0.6646, 0.5846], ["Ga", 0.829, 0.1649, 0.5823], ["N", 0.1705, 0.6695, 0.5702], ["N", 0.3322, 0.0061, 0.5707], ["N", 0.1615, 0.1626, 0.572], ["N", 0.3315, 0.4974, 0.5693], ["N", 0.5002, 0.8345, 0.5694], ["N", 0.5074, 0.3435, 0.5713], ["N", 0.671, 0.6685, 0.5704], ["N", 0.8346, 0.0011, 0.5698], ["N", 0.6642, 0.1685, 0.5689], ["N", 0.8371, 0.5017, 0.5685], ["N", 0.9997, 0.8314, 0.5713], ["N", 0.9968, 0.3305, 0.5693], ["Ga", 0.1691, 0.6692, 0.529], ["Ga", 0.3326, 0.0014, 0.5301], ["Ga", 0.1658, 0.1654, 0.5307], ["Ga", 0.3333, 0.4994, 0.5295], ["Ga", 0.4991, 0.8335, 0.5287], ["Ga", 0.5004, 0.3347, 0.5302], ["Ga", 0.6669, 0.665, 0.5293], ["Ga", 0.8354, 0.0011, 0.529], ["Ga", 0.666, 0.1669, 0.5289], ["Ga", 0.8325, 0.5003, 0.5282], ["Ga", 0.0, 0.8333, 0.5305], ["Ga", 0.0001, 0.3317, 0.5286], ["N", 0.0, 0.5, 0.5162], ["N", 0.1667, 0.8333, 0.5162], ["N", 0.0, 0.0, 0.5162], ["N", 0.1667, 0.3333, 0.5162], ["N", 0.3333, 0.6667, 0.5162], ["N", 0.3333, 0.1667, 0.5162], ["N", 0.5, 0.5, 0.5162], ["N", 0.6667, 0.8333, 0.5162], ["N", 0.5, 0.0, 0.5162], ["N", 0.6667, 0.3333, 0.5162], ["N", 0.8333, 0.6667, 0.5162], ["N", 0.8333, 0.1667, 0.5162], ["Ga", 0.0, 0.5, 0.4755], ["Ga", 0.1667, 0.8333, 0.4755], ["Ga", 0.0, 0.0, 0.4755], ["Ga", 0.1667, 0.3333, 0.4755], ["Ga", 0.3333, 0.6667, 0.4755], ["Ga", 0.3333, 0.1667, 0.4755], ["Ga", 0.5, 0.5, 0.4755], ["Ga", 0.6667, 0.8333, 0.4755], ["Ga", 0.5, 0.0, 0.4755], ["Ga", 0.6667, 0.3333, 0.4755], ["Ga", 0.8333, 0.6667, 0.4755], ["Ga", 0.8333, 0.1667, 0.4755], ["N", 0.1667, 0.6667, 0.4622], ["N", 0.3333, 1.0, 0.4622], ["N", 0.1667, 0.1667, 0.4622], ["N", 0.3333, 0.5, 0.4622], ["N", 0.5, 0.8333, 0.4622], ["N", 0.5, 0.3333, 0.4622], ["N", 0.6667, 0.6667, 0.4622], ["N", 0.8333, 1.0, 0.4622], ["N", 0.6667, 0.1667, 0.4622], ["N", 0.8333, 0.5, 0.4622], ["N", 0.0, 0.8333, 0.4622], ["N", 1.0, 0.3333, 0.4622], ["Ga", 0.1667, 0.6667, 0.4215], ["Ga", 0.3333, 1.0, 0.4215], ["Ga", 0.1667, 0.1667, 0.4215], ["Ga", 0.3333, 0.5, 0.4215], ["Ga", 0.5, 0.8333, 0.4215], ["Ga", 0.5, 0.3333, 0.4215], ["Ga", 0.6667, 0.6667, 0.4215], ["Ga", 0.8333, 1.0, 0.4215], ["Ga", 0.6667, 0.1667, 0.4215], ["Ga", 0.8333, 0.5, 0.4215], ["Ga", 0.0, 0.8333, 0.4215], ["Ga", 1.0, 0.3333, 0.4215], ["N", 0.0, 0.5, 0.4082], ["N", 0.1667, 0.8333, 0.4082], ["N", 0.0, 0.0, 0.4082], ["N", 0.1667, 0.3333, 0.4082], ["N", 0.3333, 0.6667, 0.4082], ["N", 0.3333, 0.1667, 0.4082], ["N", 0.5, 0.5, 0.4082], ["N", 0.6667, 0.8333, 0.4082], ["N", 0.5, 0.0, 0.4082], ["N", 0.6667, 0.3333, 0.4082], ["N", 0.8333, 0.6667, 0.4082], ["N", 0.8333, 0.1667, 0.4082], ["Ga", 0.0, 0.5, 0.3675], ["Ga", 0.1667, 0.8333, 0.3675], ["Ga", 0.0, 0.0, 0.3675], ["Ga", 0.1667, 0.3333, 0.3675], ["Ga", 0.3333, 0.6667, 0.3675], ["Ga", 0.3333, 0.1667, 0.3675], ["Ga", 0.5, 0.5, 0.3675], ["Ga", 0.6667, 0.8333, 0.3675], ["Ga", 0.5, 0.0, 0.3675], ["Ga", 0.6667, 0.3333, 0.3675], ["Ga", 0.8333, 0.6667, 0.3675], ["Ga", 0.8333, 0.1667, 0.3675], ["N", 0.1667, 0.6667, 0.3542], ["N", 0.3333, 1.0, 0.3542], ["N", 0.1667, 0.1667, 0.3542], ["N", 0.3333, 0.5, 0.3542], ["N", 0.5, 0.8333, 0.3542], ["N", 0.5, 0.3333, 0.3542], ["N", 0.6667, 0.6667, 0.3542], ["N", 0.8333, 1.0, 0.3542], ["N", 0.6667, 0.1667, 0.3542], ["N", 0.8333, 0.5, 0.3542], ["N", 0.0, 0.8333, 0.3542], ["N", 1.0, 0.3333, 0.3542], ["H", 0.3333, 1.0, 0.3329], ["H", 0.1667, 0.1667, 0.3329], ["H", 0.3333, 0.5, 0.3329], ["H", 0.5, 0.8333, 0.3329], ["H", 0.6667, 0.6667, 0.3329], ["H", 0.6667, 0.1667, 0.3329], ["H", 0.8333, 0.5, 0.3329], ["H", 0.0, 0.8333, 0.3329], ["H", 1.0, 0.3333, 0.3329], ["Ga", 0.0001, 0.5011, 0.0026], ["Ga", 0.1684, 0.8371, 0.0027], ["Ga", 0.9951, 0.9974, 0.0056], ["Ga", 0.1534, 0.3243, 0.9957], ["Ga", 0.3305, 0.6686, 0.9986], ["Ga", 0.3376, 0.1703, 0.9971], ["Ga", 0.4988, 0.4969, 0.0049], ["Ga", 0.6706, 0.8327, 0.9998], ["Ga", 0.5036, 0.0009, 0.9994], ["Ga", 0.6728, 0.3309, 0.0021], ["Ga", 0.8273, 0.6548, 0.9969], ["Ga", 0.8327, 0.1681, 0.0004], ["N", 0.1719, 0.6703, 0.015], ["N", 0.3379, 0.0064, 0.0127], ["N", 0.1671, 0.1652, 0.0118], ["N", 0.3271, 0.4953, 0.0094], ["N", 0.5001, 0.8286, 0.012], ["N", 0.5023, 0.3327, 0.0136], ["N", 0.6657, 0.6627, 0.0133], ["N", 0.8313, 0.9991, 0.015], ["N", 0.6665, 0.1618, 0.0149], ["N", 0.8349, 0.5011, 0.0153], ["N", 0.992, 0.8273, 0.0124], ["N", 0.0004, 0.3341, 0.014], ["Ga", 0.1676, 0.6668, 0.0547], ["Ga", 0.3352, 0.0021, 0.0535], ["Ga", 0.1685, 0.1682, 0.0535], ["Ga", 0.3306, 0.4994, 0.0533], ["Ga", 0.5, 0.8328, 0.0532], ["Ga", 0.5005, 0.3319, 0.0544], ["Ga", 0.6684, 0.6673, 0.0541], ["Ga", 0.8321, 0.0003, 0.055], ["Ga", 0.667, 0.1657, 0.0545], ["Ga", 0.8337, 0.5007, 0.0546], ["Ga", 0.998, 0.8307, 0.0541], ["Ga", 0.9999, 0.3331, 0.0539], ["N", 0.0, 0.5, 0.0673], ["N", 0.1667, 0.8333, 0.0673], ["N", 0.0, 0.0, 0.0673], ["N", 0.1667, 0.3333, 0.0673], ["N", 0.3333, 0.6667, 0.0673], ["N", 0.3333, 0.1667, 0.0673], ["N", 0.5, 0.5, 0.0673], ["N", 0.6667, 0.8333, 0.0673], ["N", 0.5, 0.0, 0.0673], ["N", 0.6667, 0.3333, 0.0673], ["N", 0.8333, 0.6667, 0.0673], ["N", 0.8333, 0.1667, 0.0673], ["Ga", 0.0, 0.5, 0.108], ["Ga", 0.1667, 0.8333, 0.108], ["Ga", 0.0, 0.0, 0.108], ["Ga", 0.1667, 0.3333, 0.108], ["Ga", 0.3333, 0.6667, 0.108], ["Ga", 0.3333, 0.1667, 0.108], ["Ga", 0.5, 0.5, 0.108], ["Ga", 0.6667, 0.8333, 0.108], ["Ga", 0.5, 0.0, 0.108], ["Ga", 0.6667, 0.3333, 0.108], ["Ga", 0.8333, 0.6667, 0.108], ["Ga", 0.8333, 0.1667, 0.108], ["N", 0.1667, 0.6667, 0.1213], ["N", 0.3333, 1.0, 0.1213], ["N", 0.1667, 0.1667, 0.1213], ["N", 0.3333, 0.5, 0.1213], ["N", 0.5, 0.8333, 0.1213], ["N", 0.5, 0.3333, 0.1213], ["N", 0.6667, 0.6667, 0.1213], ["N", 0.8333, 1.0, 0.1213], ["N", 0.6667, 0.1667, 0.1213], ["N", 0.8333, 0.5, 0.1213], ["N", 0.0, 0.8333, 0.1213], ["N", 1.0, 0.3333, 0.1213], ["Ga", 0.1667, 0.6667, 0.162], ["Ga", 0.3333, 1.0, 0.162], ["Ga", 0.1667, 0.1667, 0.162], ["Ga", 0.3333, 0.5, 0.162], ["Ga", 0.5, 0.8333, 0.162], ["Ga", 0.5, 0.3333, 0.162], ["Ga", 0.6667, 0.6667, 0.162], ["Ga", 0.8333, 1.0, 0.162], ["Ga", 0.6667, 0.1667, 0.162], ["Ga", 0.8333, 0.5, 0.162], ["Ga", 0.0, 0.8333, 0.162], ["Ga", 1.0, 0.3333, 0.162], ["N", 0.0, 0.5, 0.1754], ["N", 0.1667, 0.8333, 0.1754], ["N", 0.0, 0.0, 0.1754], ["N", 0.1667, 0.3333, 0.1754], ["N", 0.3333, 0.6667, 0.1754], ["N", 0.3333, 0.1667, 0.1754], ["N", 0.5, 0.5, 0.1754], ["N", 0.6667, 0.8333, 0.1754], ["N", 0.5, 0.0, 0.1754], ["N", 0.6667, 0.3333, 0.1754], ["N", 0.8333, 0.6667, 0.1754], ["N", 0.8333, 0.1667, 0.1754], ["Ga", 0.0, 0.5, 0.2161], ["Ga", 0.1667, 0.8333, 0.2161], ["Ga", 0.0, 0.0, 0.2161], ["Ga", 0.1667, 0.3333, 0.2161], ["Ga", 0.3333, 0.6667, 0.2161], ["Ga", 0.3333, 0.1667, 0.2161], ["Ga", 0.5, 0.5, 0.2161], ["Ga", 0.6667, 0.8333, 0.2161], ["Ga", 0.5, 0.0, 0.2161], ["Ga", 0.6667, 0.3333, 0.2161], ["Ga", 0.8333, 0.6667, 0.2161], ["Ga", 0.8333, 0.1667, 0.2161], ["N", 0.1667, 0.6667, 0.2294], ["N", 0.3333, 1.0, 0.2294], ["N", 0.1667, 0.1667, 0.2294], ["N", 0.3333, 0.5, 0.2294], ["N", 0.5, 0.8333, 0.2294], ["N", 0.5, 0.3333, 0.2294], ["N", 0.6667, 0.6667, 0.2294], ["N", 0.8333, 1.0, 0.2294], ["N", 0.6667, 0.1667, 0.2294], ["N", 0.8333, 0.5, 0.2294], ["N", 0.0, 0.8333, 0.2294], ["N", 1.0, 0.3333, 0.2294], ["H", 0.3333, 1.0, 0.2506], ["H", 0.1667, 0.1667, 0.2506], ["H", 0.3333, 0.5, 0.2506], ["H", 0.5, 0.8333, 0.2506], ["H", 0.6667, 0.6667, 0.2506], ["H", 0.6667, 0.1667, 0.2506], ["H", 0.8333, 0.5, 0.2506], ["H", 0.0, 0.8333, 0.2506], ["H", 1.0, 0.3333, 0.2506], ["O", 0.2388, 0.5352, 0.7233], ["O", 0.4449, 0.6471, 0.6621], ["O", 0.184, 0.526, 0.81], ["O", 0.9342, 0.3395, 0.7064], ["O", 0.3006, 0.3393, 0.6587], ["O", 0.16, 0.014, 0.6517], ["B", 0.5858, 0.7945, 0.7946], ["O", 0.2066, 0.99, 0.8289], ["O", 0.8589, 0.1494, 0.9644], ["O", 0.3157, 0.7111, 0.858], ["O", 0.684, 0.7567, 0.7998], ["Si", 0.4183, 0.3619, 0.8276], ["O", 0.6038, 0.1414, 0.6556], ["O", 0.5968, 0.8571, 0.7695], ["O", 0.1102, 0.2875, 0.9591], ["O", 0.2563, 0.1895, 0.7665], ["O", 0.9465, 0.5262, 0.8026], ["O", 0.4598, 0.1184, 0.9239], ["O", 0.712, 0.3212, 0.9663], ["Si", 0.2887, 0.9319, 0.8105], ["O", 0.5054, 0.5674, 0.6211], ["Si", 0.1491, 0.3182, 0.6507], ["O", 0.4617, 0.2843, 0.8046], ["O", 0.1425, 0.3641, 0.6194], ["O", 0.9331, 0.9401, 0.6225], ["O", 0.0236, 0.8853, 0.8711], ["O", 0.5072, 0.2621, 0.7514], ["O", 0.1928, 0.1484, 0.8702], ["O", 0.0557, 0.5332, 0.8803], ["Si", 0.5297, 0.0249, 0.9306], ["B", 0.7783, 0.4897, 0.6352], ["O", 0.605, 0.3937, 0.7101], ["B", 0.5026, 0.8446, 0.7497], ["O", 0.3553, 0.0324, 0.7834], ["Si", 0.631, 0.4554, 0.679], ["B", 0.3462, 0.5095, 0.7262], ["O", 0.7918, 0.5944, 0.9609], ["B", 0.9633, 0.9147, 0.7084], ["O", 0.7633, 0.0288, 0.8266], ["O", 0.9551, 0.1665, 0.9209], ["Si", 0.9695, 0.572, 0.9026], ["B", 0.1014, 0.788, 0.703], ["O", 0.9628, 0.6809, 0.837], ["O", 0.3636, 0.7601, 0.7543], ["Si", 0.924, 0.0975, 0.8152], ["O", 0.349, 0.2626, 0.9065], ["Si", 0.3962, 0.717, 0.928], ["O", 0.0305, 0.1573, 0.6558], ["Si", 0.2183, 0.572, 0.8764], ["O", 0.682, 0.0972, 0.9161], ["Si", 0.9025, 0.7325, 0.8624], ["O", 0.8523, 0.45, 0.9217], ["B", 0.2304, 0.2753, 0.7504], ["O", 0.6464, 0.8411, 0.6908], ["O", 0.8846, 0.32, 0.6585], ["O", 0.8093, 0.603, 0.6205], ["Si", 0.7964, 0.2077, 0.7196], ["O", 0.8783, 0.6324, 0.8883], ["O", 0.5901, 0.3982, 0.9307], ["O", 0.5339, 0.9936, 0.9631], ["O", 0.4743, 0.6044, 0.7161], ["O", 0.1043, 0.5784, 0.7619], ["Si", 0.2013, 0.8919, 0.6514], ["O", 0.5135, 0.3456, 0.6579], ["B", 0.5989, 0.3028, 0.73], ["O", 0.7339, 0.0797, 0.6972], ["Si", 0.2193, 0.6553, 0.7381], ["B", 0.7231, 0.9982, 0.8541], ["O", 0.2661, 0.3357, 0.818], ["O", 0.4248, 0.312, 0.859], ["O", 0.3553, 0.6695, 0.6205], ["Si", 0.111, 0.6035, 0.7947], ["O", 0.2016, 0.4374, 0.8596], ["O", 0.0046, 0.2647, 0.8209], ["Si", 0.4484, 0.8279, 0.8407], ["O", 0.3649, 0.9708, 0.6611], ["O", 0.7601, 0.5694, 0.8084], ["O", 0.364, 0.2269, 0.9612], ["O", 0.9311, 0.9202, 0.681], ["B", 0.4341, 0.6255, 0.6338], ["O", 0.0346, 0.848, 0.7165], ["B", 0.3242, 0.2419, 0.8789], ["O", 0.3017, 0.5962, 0.9058], ["Si", 0.7419, 0.446, 0.9449], ["O", 0.7414, 0.8384, 0.9654], ["O", 0.0285, 0.5402, 0.966], ["O", 0.1641, 0.8139, 0.6219], ["Si", 0.11, 0.0158, 0.8504], ["O", 0.3377, 0.3988, 0.7406], ["O", 0.8361, 0.1494, 0.7466], ["B", 0.6426, 0.945, 0.7049], ["O", 0.115, 0.407, 0.6731], ["B", 0.9787, 0.3571, 0.6797], ["O", 0.7415, 0.358, 0.6207], ["O", 0.4134, 0.9455, 0.8302], ["B", 0.8879, 0.5909, 0.8161], ["O", 0.5316, 0.7135, 0.9397], ["O", 0.3578, 0.2367, 0.6206], ["O", 0.7589, 0.7218, 0.851], ["B", 0.9775, 0.2056, 0.9488], ["O", 0.6871, 0.2524, 0.7292], ["O", 0.4327, 0.8683, 0.9167], ["Si", 0.7512, 0.2281, 0.6399], ["O", 0.2942, 0.6822, 0.9569], ["O", 0.1012, 0.6894, 0.9205], ["O", 0.7739, 0.481, 0.6634], ["B", 0.4819, 0.0315, 0.6449], ["B", 0.6738, 0.8169, 0.9409], ["O", 0.5485, 0.9193, 0.7257], ["O", 0.9957, 0.027, 0.8323], ["Si", 0.8008, 0.0572, 0.9086], ["Si", 0.1613, 0.3906, 0.8273], ["O", 0.739, 0.8944, 0.918], ["Si", 0.5511, 0.674, 0.6871], ["O", 0.5221, 0.5284, 0.8277], ["O", 0.1692, 0.737, 0.7182], ["O", 0.0966, 0.2337, 0.7436], ["Si", 0.4417, 0.2517, 0.9313], ["O", 0.5867, 0.9037, 0.8603], ["O", 0.6495, 0.609, 0.6803], ["O", 0.4786, 0.984, 0.6191], ["O", 0.4812, 0.7633, 0.8134], ["O", 0.9301, 0.0558, 0.7833], ["Si", 0.947, 0.0969, 0.7508], ["Si", 0.0078, 0.0024, 0.6525], ["Si", 0.6808, 0.6459, 0.8221], ["O", 0.1916, 0.7701, 0.8013], ["O", 0.106, 0.7793, 0.6748], ["O", 0.9232, 0.9735, 0.7292], ["O", 0.1676, 0.8304, 0.9654], ["Si", 0.1392, 0.6856, 0.9524], ["B", 0.3888, 0.3056, 0.6452], ["O", 0.7852, 0.1388, 0.6186], ["Si", 0.3983, 0.1929, 0.7764], ["O", 0.8186, 0.0622, 0.8748]]}, "structure_after_r2scan": {"lattice_angstrom": [[9.567, 5.524, 0.0], [-9.567, 5.524, 0.0], [0.0, 0.0, 48.082]], "sites_fractional": [["Ga", 0.003, 0.4989, 0.5773], ["Ga", 0.1667, 0.8351, 0.5838], ["Ga", 0.9945, 0.9936, 0.5862], ["Ga", 0.1694, 0.3336, 0.5859], ["Ga", 0.335, 0.6664, 0.5835], ["Ga", 0.339, 0.1726, 0.5866], ["Ga", 0.4954, 0.5039, 0.5862], ["Ga", 0.6659, 0.8343, 0.5785], ["Ga", 0.4969, 0.0075, 0.5831], ["Ga", 0.6715, 0.3346, 0.5822], ["Ga", 0.8326, 0.6631, 0.585], ["Ga", 0.828, 0.1638, 0.5823], ["N", 0.1693, 0.6679, 0.57], ["N", 0.3284, 0.0034, 0.5697], ["N", 0.1627, 0.1625, 0.5724], ["N", 0.331, 0.4983, 0.5697], ["N", 0.5015, 0.841, 0.5701], ["N", 0.5068, 0.3414, 0.5717], ["N", 0.6679, 0.6673, 0.5707], ["N", 0.8339, 0.0002, 0.5699], ["N", 0.665, 0.1686, 0.5684], ["N", 0.837, 0.5011, 0.5689], ["N", 0.9963, 0.8293, 0.571], ["N", 0.9986, 0.3292, 0.5701], ["Ga", 0.1685, 0.6685, 0.5291], ["Ga", 0.3322, 0.0014, 0.5298], ["Ga", 0.166, 0.1656, 0.5313], ["Ga", 0.333, 0.4991, 0.5299], ["Ga", 0.4995, 0.835, 0.5292], ["Ga", 0.5002, 0.3343, 0.5306], ["Ga", 0.6667, 0.6651, 0.5297], ["Ga", 0.835, 0.0007, 0.5292], ["Ga", 0.6661, 0.1668, 0.5289], ["Ga", 0.8327, 0.5003, 0.5286], ["Ga", 0.9994, 0.833, 0.5305], ["Ga", 0.0005, 0.3316, 0.5292], ["N", 0.0, 0.5, 0.5162], ["N", 0.1667, 0.8333, 0.5162], ["N", 0.0, 0.0, 0.5162], ["N", 0.1667, 0.3333, 0.5162], ["N", 0.3333, 0.6667, 0.5162], ["N", 0.3333, 0.1667, 0.5162], ["N", 0.5, 0.5, 0.5162], ["N", 0.6667, 0.8333, 0.5162], ["N", 0.5, 0.0, 0.5162], ["N", 0.6667, 0.3333, 0.5162], ["N", 0.8333, 0.6667, 0.5162], ["N", 0.8333, 0.1667, 0.5162], ["Ga", 0.0, 0.5, 0.4755], ["Ga", 0.1667, 0.8333, 0.4755], ["Ga", 0.0, 0.0, 0.4755], ["Ga", 0.1667, 0.3333, 0.4755], ["Ga", 0.3333, 0.6667, 0.4755], ["Ga", 0.3333, 0.1667, 0.4755], ["Ga", 0.5, 0.5, 0.4755], ["Ga", 0.6667, 0.8333, 0.4755], ["Ga", 0.5, 0.0, 0.4755], ["Ga", 0.6667, 0.3333, 0.4755], ["Ga", 0.8333, 0.6667, 0.4755], ["Ga", 0.8333, 0.1667, 0.4755], ["N", 0.1667, 0.6667, 0.4622], ["N", 0.3333, 1.0, 0.4622], ["N", 0.1667, 0.1667, 0.4622], ["N", 0.3333, 0.5, 0.4622], ["N", 0.5, 0.8333, 0.4622], ["N", 0.5, 0.3333, 0.4622], ["N", 0.6667, 0.6667, 0.4622], ["N", 0.8333, 1.0, 0.4622], ["N", 0.6667, 0.1667, 0.4622], ["N", 0.8333, 0.5, 0.4622], ["N", 0.0, 0.8333, 0.4622], ["N", 1.0, 0.3333, 0.4622], ["Ga", 0.1667, 0.6667, 0.4215], ["Ga", 0.3333, 1.0, 0.4215], ["Ga", 0.1667, 0.1667, 0.4215], ["Ga", 0.3333, 0.5, 0.4215], ["Ga", 0.5, 0.8333, 0.4215], ["Ga", 0.5, 0.3333, 0.4215], ["Ga", 0.6667, 0.6667, 0.4215], ["Ga", 0.8333, 1.0, 0.4215], ["Ga", 0.6667, 0.1667, 0.4215], ["Ga", 0.8333, 0.5, 0.4215], ["Ga", 0.0, 0.8333, 0.4215], ["Ga", 1.0, 0.3333, 0.4215], ["N", 0.0, 0.5, 0.4082], ["N", 0.1667, 0.8333, 0.4082], ["N", 0.0, 0.0, 0.4082], ["N", 0.1667, 0.3333, 0.4082], ["N", 0.3333, 0.6667, 0.4082], ["N", 0.3333, 0.1667, 0.4082], ["N", 0.5, 0.5, 0.4082], ["N", 0.6667, 0.8333, 0.4082], ["N", 0.5, 0.0, 0.4082], ["N", 0.6667, 0.3333, 0.4082], ["N", 0.8333, 0.6667, 0.4082], ["N", 0.8333, 0.1667, 0.4082], ["Ga", 0.0, 0.5, 0.3675], ["Ga", 0.1667, 0.8333, 0.3675], ["Ga", 0.0, 0.0, 0.3675], ["Ga", 0.1667, 0.3333, 0.3675], ["Ga", 0.3333, 0.6667, 0.3675], ["Ga", 0.3333, 0.1667, 0.3675], ["Ga", 0.5, 0.5, 0.3675], ["Ga", 0.6667, 0.8333, 0.3675], ["Ga", 0.5, 0.0, 0.3675], ["Ga", 0.6667, 0.3333, 0.3675], ["Ga", 0.8333, 0.6667, 0.3675], ["Ga", 0.8333, 0.1667, 0.3675], ["N", 0.1667, 0.6667, 0.3542], ["N", 0.3333, 1.0, 0.3542], ["N", 0.1667, 0.1667, 0.3542], ["N", 0.3333, 0.5, 0.3542], ["N", 0.5, 0.8333, 0.3542], ["N", 0.5, 0.3333, 0.3542], ["N", 0.6667, 0.6667, 0.3542], ["N", 0.8333, 1.0, 0.3542], ["N", 0.6667, 0.1667, 0.3542], ["N", 0.8333, 0.5, 0.3542], ["N", 0.0, 0.8333, 0.3542], ["N", 1.0, 0.3333, 0.3542], ["H", 0.3333, 1.0, 0.3329], ["H", 0.1667, 0.1667, 0.3329], ["H", 0.3333, 0.5, 0.3329], ["H", 0.5, 0.8333, 0.3329], ["H", 0.6667, 0.6667, 0.3329], ["H", 0.6667, 0.1667, 0.3329], ["H", 0.8333, 0.5, 0.3329], ["H", 0.0, 0.8333, 0.3329], ["H", 1.0, 0.3333, 0.3329], ["Ga", 0.0002, 0.5022, 0.0022], ["Ga", 0.1686, 0.8384, 0.0028], ["Ga", 0.9944, 0.9979, 0.0049], ["Ga", 0.1534, 0.3249, 0.9957], ["Ga", 0.3304, 0.6699, 0.9981], ["Ga", 0.338, 0.1718, 0.9972], ["Ga", 0.4989, 0.4974, 0.0043], ["Ga", 0.6701, 0.8332, 0.9996], ["Ga", 0.5037, 0.0024, 0.9991], ["Ga", 0.6733, 0.3324, 0.0015], ["Ga", 0.8271, 0.6559, 0.997], ["Ga", 0.8329, 0.1688, 0.0003], ["N", 0.1723, 0.6712, 0.0149], ["N", 0.3384, 0.0075, 0.0128], ["N", 0.1669, 0.1657, 0.0118], ["N", 0.3274, 0.4966, 0.0093], ["N", 0.4999, 0.8298, 0.0118], ["N", 0.5031, 0.3339, 0.0136], ["N", 0.6656, 0.6635, 0.0133], ["N", 0.8309, 0.9995, 0.015], ["N", 0.6668, 0.1634, 0.0146], ["N", 0.8352, 0.5019, 0.0151], ["N", 0.9923, 0.8286, 0.0126], ["N", 0.0006, 0.3353, 0.0139], ["Ga", 0.1676, 0.6667, 0.0545], ["Ga", 0.3355, 0.0023, 0.0534], ["Ga", 0.1682, 0.168, 0.0533], ["Ga", 0.3306, 0.4996, 0.0531], ["Ga", 0.4998, 0.8329, 0.053], ["Ga", 0.5008, 0.3323, 0.0542], ["Ga", 0.6682, 0.6673, 0.0539], ["Ga", 0.8321, 0.0004, 0.0548], ["Ga", 0.6669, 0.166, 0.0542], ["Ga", 0.8337, 0.5006, 0.0544], ["Ga", 0.9979, 0.831, 0.054], ["Ga", 0.9999, 0.3334, 0.0538], ["N", 0.0, 0.5, 0.0673], ["N", 0.1667, 0.8333, 0.0673], ["N", 0.0, 0.0, 0.0673], ["N", 0.1667, 0.3333, 0.0673], ["N", 0.3333, 0.6667, 0.0673], ["N", 0.3333, 0.1667, 0.0673], ["N", 0.5, 0.5, 0.0673], ["N", 0.6667, 0.8333, 0.0673], ["N", 0.5, 0.0, 0.0673], ["N", 0.6667, 0.3333, 0.0673], ["N", 0.8333, 0.6667, 0.0673], ["N", 0.8333, 0.1667, 0.0673], ["Ga", 0.0, 0.5, 0.108], ["Ga", 0.1667, 0.8333, 0.108], ["Ga", 0.0, 0.0, 0.108], ["Ga", 0.1667, 0.3333, 0.108], ["Ga", 0.3333, 0.6667, 0.108], ["Ga", 0.3333, 0.1667, 0.108], ["Ga", 0.5, 0.5, 0.108], ["Ga", 0.6667, 0.8333, 0.108], ["Ga", 0.5, 0.0, 0.108], ["Ga", 0.6667, 0.3333, 0.108], ["Ga", 0.8333, 0.6667, 0.108], ["Ga", 0.8333, 0.1667, 0.108], ["N", 0.1667, 0.6667, 0.1213], ["N", 0.3333, 1.0, 0.1213], ["N", 0.1667, 0.1667, 0.1213], ["N", 0.3333, 0.5, 0.1213], ["N", 0.5, 0.8333, 0.1213], ["N", 0.5, 0.3333, 0.1213], ["N", 0.6667, 0.6667, 0.1213], ["N", 0.8333, 1.0, 0.1213], ["N", 0.6667, 0.1667, 0.1213], ["N", 0.8333, 0.5, 0.1213], ["N", 0.0, 0.8333, 0.1213], ["N", 1.0, 0.3333, 0.1213], ["Ga", 0.1667, 0.6667, 0.162], ["Ga", 0.3333, 1.0, 0.162], ["Ga", 0.1667, 0.1667, 0.162], ["Ga", 0.3333, 0.5, 0.162], ["Ga", 0.5, 0.8333, 0.162], ["Ga", 0.5, 0.3333, 0.162], ["Ga", 0.6667, 0.6667, 0.162], ["Ga", 0.8333, 1.0, 0.162], ["Ga", 0.6667, 0.1667, 0.162], ["Ga", 0.8333, 0.5, 0.162], ["Ga", 0.0, 0.8333, 0.162], ["Ga", 1.0, 0.3333, 0.162], ["N", 0.0, 0.5, 0.1754], ["N", 0.1667, 0.8333, 0.1754], ["N", 0.0, 0.0, 0.1754], ["N", 0.1667, 0.3333, 0.1754], ["N", 0.3333, 0.6667, 0.1754], ["N", 0.3333, 0.1667, 0.1754], ["N", 0.5, 0.5, 0.1754], ["N", 0.6667, 0.8333, 0.1754], ["N", 0.5, 0.0, 0.1754], ["N", 0.6667, 0.3333, 0.1754], ["N", 0.8333, 0.6667, 0.1754], ["N", 0.8333, 0.1667, 0.1754], ["Ga", 0.0, 0.5, 0.2161], ["Ga", 0.1667, 0.8333, 0.2161], ["Ga", 0.0, 0.0, 0.2161], ["Ga", 0.1667, 0.3333, 0.2161], ["Ga", 0.3333, 0.6667, 0.2161], ["Ga", 0.3333, 0.1667, 0.2161], ["Ga", 0.5, 0.5, 0.2161], ["Ga", 0.6667, 0.8333, 0.2161], ["Ga", 0.5, 0.0, 0.2161], ["Ga", 0.6667, 0.3333, 0.2161], ["Ga", 0.8333, 0.6667, 0.2161], ["Ga", 0.8333, 0.1667, 0.2161], ["N", 0.1667, 0.6667, 0.2294], ["N", 0.3333, 1.0, 0.2294], ["N", 0.1667, 0.1667, 0.2294], ["N", 0.3333, 0.5, 0.2294], ["N", 0.5, 0.8333, 0.2294], ["N", 0.5, 0.3333, 0.2294], ["N", 0.6667, 0.6667, 0.2294], ["N", 0.8333, 1.0, 0.2294], ["N", 0.6667, 0.1667, 0.2294], ["N", 0.8333, 0.5, 0.2294], ["N", 0.0, 0.8333, 0.2294], ["N", 1.0, 0.3333, 0.2294], ["H", 0.3333, 1.0, 0.2506], ["H", 0.1667, 0.1667, 0.2506], ["H", 0.3333, 0.5, 0.2506], ["H", 0.5, 0.8333, 0.2506], ["H", 0.6667, 0.6667, 0.2506], ["H", 0.6667, 0.1667, 0.2506], ["H", 0.8333, 0.5, 0.2506], ["H", 0.0, 0.8333, 0.2506], ["H", 1.0, 0.3333, 0.2506], ["O", 0.2186, 0.5262, 0.7327], ["O", 0.4309, 0.6436, 0.6618], ["O", 0.181, 0.5339, 0.8083], ["O", 0.91, 0.3372, 0.7051], ["O", 0.297, 0.3461, 0.6608], ["O", 0.166, 0.0216, 0.6492], ["B", 0.5807, 0.7967, 0.7933], ["O", 0.2179, 0.0047, 0.8358], ["O", 0.8583, 0.1494, 0.9644], ["O", 0.3193, 0.7183, 0.8574], ["O", 0.6797, 0.763, 0.8009], ["Si", 0.4156, 0.3747, 0.8286], ["O", 0.6076, 0.1416, 0.6576], ["O", 0.5901, 0.8446, 0.7668], ["O", 0.1092, 0.2879, 0.9592], ["O", 0.26, 0.1968, 0.767], ["O", 0.9496, 0.5449, 0.8074], ["O", 0.4609, 0.1248, 0.9235], ["O", 0.7138, 0.327, 0.9656], ["Si", 0.2944, 0.948, 0.8154], ["O", 0.5005, 0.5695, 0.6213], ["Si", 0.1474, 0.3274, 0.6515], ["O", 0.4647, 0.3015, 0.8057], ["O", 0.1487, 0.3863, 0.6206], ["O", 0.9325, 0.9396, 0.622], ["O", 0.0121, 0.9081, 0.8741], ["O", 0.5129, 0.2628, 0.7538], ["O", 0.184, 0.1701, 0.8715], ["O", 0.0552, 0.5509, 0.8789], ["Si", 0.5289, 0.0292, 0.9301], ["B", 0.7688, 0.4861, 0.6354], ["O", 0.5871, 0.3636, 0.709], ["B", 0.4999, 0.8446, 0.7473], ["O", 0.3524, 0.0437, 0.7877], ["Si", 0.6076, 0.4311, 0.6788], ["B", 0.3302, 0.509, 0.7283], ["O", 0.792, 0.5988, 0.961], ["B", 0.9656, 0.9142, 0.7076], ["O", 0.7678, 0.0323, 0.8261], ["O", 0.9534, 0.1683, 0.9208], ["Si", 0.9685, 0.5847, 0.9019], ["B", 0.0985, 0.7838, 0.701], ["O", 0.9637, 0.7137, 0.8383], ["O", 0.3602, 0.7825, 0.7523], ["Si", 0.9267, 0.1032, 0.8138], ["O", 0.3458, 0.2691, 0.9075], ["Si", 0.3932, 0.7207, 0.9271], ["O", 0.0322, 0.163, 0.6529], ["Si", 0.2155, 0.5811, 0.8753], ["O", 0.6812, 0.0989, 0.9156], ["Si", 0.8979, 0.7544, 0.8643], ["O", 0.8526, 0.4595, 0.9207], ["B", 0.2312, 0.2733, 0.7489], ["O", 0.6481, 0.8269, 0.6891], ["O", 0.8877, 0.3252, 0.6561], ["O", 0.8036, 0.6013, 0.621], ["Si", 0.7847, 0.1934, 0.718], ["O", 0.8782, 0.6494, 0.8892], ["O", 0.59, 0.4039, 0.9305], ["O", 0.532, 0.9978, 0.9627], ["O", 0.4467, 0.614, 0.7159], ["O", 0.0978, 0.6208, 0.7643], ["Si", 0.2035, 0.8964, 0.6497], ["O", 0.495, 0.3244, 0.6561], ["B", 0.5848, 0.2791, 0.73], ["O", 0.7425, 0.0687, 0.6952], ["Si", 0.2109, 0.6654, 0.7399], ["B", 0.7276, 0.9995, 0.8534], ["O", 0.2651, 0.347, 0.8178], ["O", 0.4191, 0.3222, 0.86], ["O", 0.375, 0.698, 0.6195], ["Si", 0.1111, 0.6238, 0.7974], ["O", 0.1911, 0.4439, 0.8586], ["O", 0.0026, 0.2707, 0.8191], ["Si", 0.4532, 0.8366, 0.8405], ["O", 0.3673, 0.9727, 0.6593], ["O", 0.7553, 0.5773, 0.8126], ["O", 0.3684, 0.2324, 0.9617], ["O", 0.9408, 0.9294, 0.6801], ["B", 0.4347, 0.6344, 0.6336], ["O", 0.0343, 0.8439, 0.7154], ["B", 0.3184, 0.255, 0.8799], ["O", 0.2954, 0.6005, 0.9052], ["Si", 0.7422, 0.452, 0.9443], ["O", 0.7363, 0.8386, 0.965], ["O", 0.0277, 0.5429, 0.9657], ["O", 0.1697, 0.8171, 0.6205], ["Si", 0.1085, 0.0326, 0.8527], ["O", 0.336, 0.3962, 0.7382], ["O", 0.8372, 0.1475, 0.7448], ["B", 0.6477, 0.9344, 0.7027], ["O", 0.1069, 0.4046, 0.6755], ["B", 0.9684, 0.3572, 0.6796], ["O", 0.7376, 0.357, 0.6206], ["O", 0.4256, 0.9629, 0.8331], ["B", 0.8881, 0.6109, 0.8193], ["O", 0.5283, 0.716, 0.9386], ["O", 0.3339, 0.2638, 0.618], ["O", 0.7511, 0.7372, 0.8533], ["B", 0.9765, 0.2063, 0.9486], ["O", 0.6566, 0.2107, 0.7276], ["O", 0.4298, 0.8728, 0.9163], ["Si", 0.7481, 0.228, 0.6395], ["O", 0.2931, 0.6856, 0.9565], ["O", 0.1, 0.6969, 0.9206], ["O", 0.7555, 0.4715, 0.6634], ["B", 0.4815, 0.0621, 0.6443], ["B", 0.6706, 0.8188, 0.9403], ["O", 0.5523, 0.9127, 0.7229], ["O", 0.0059, 0.0381, 0.8303], ["Si", 0.8003, 0.059, 0.9079], ["Si", 0.1569, 0.3991, 0.826], ["O", 0.7386, 0.8966, 0.9177], ["Si", 0.5327, 0.6626, 0.6872], ["O", 0.516, 0.5416, 0.83], ["O", 0.1589, 0.7197, 0.7143], ["O", 0.0974, 0.2242, 0.7408], ["Si", 0.4419, 0.2573, 0.9313], ["O", 0.5925, 0.901, 0.8597], ["O", 0.6131, 0.5777, 0.6821], ["O", 0.4758, 0.0785, 0.616], ["O", 0.4769, 0.7773, 0.8114], ["O", 0.9306, 0.0586, 0.7821], ["Si", 0.9464, 0.0932, 0.7494], ["Si", 0.0123, 0.0085, 0.6513], ["Si", 0.6754, 0.6569, 0.8244], ["O", 0.1975, 0.7855, 0.8071], ["O", 0.1058, 0.7849, 0.6727], ["O", 0.9198, 0.9656, 0.7287], ["O", 0.1674, 0.8328, 0.9656], ["Si", 0.138, 0.6886, 0.9522], ["B", 0.3751, 0.3095, 0.6446], ["O", 0.7715, 0.1308, 0.6182], ["Si", 0.4007, 0.2024, 0.7785], ["O", 0.8216, 0.0651, 0.8744]]}, "definitions": "The barrier for holes is the channel's valence edge less the insulator's, and that for electrons is the insulator's conduction edge less the channel's. By our own rule, the glass's valence edge passes over one filled level for every 20 anions, which in oxides usually puts it 0.2 to 0.7 eV under the highest, and with nitrogen can put it further. Its conduction edge passes over up to as many empty levels that are spread over fewer than ten atoms.", "run_times": ["r²SCAN and HSE06 on the channel's crystal (4 atoms): 11 s on 16 vCPUs (Intel Xeon).", "melt, quench and vibrations of the glass with PET-MAD, 6 runs (126 atoms): 2,717 to 3,313 s each on 4 vCPUs (AMD EPYC).", "r²SCAN relaxation of the glass in the DFT code, 6 runs (126 atoms): 132 to 753 s each on 16 vCPUs (AMD EPYC, Intel Xeon).", "levels of the glass in the DFT code, once with HSE06 and twice with dielectric-dependent PBE0, 6 runs (126 atoms): 256 to 640 s each on 16 vCPUs (AMD EPYC, Intel Xeon).", "melt and quench of the insulator on the channel with PET-MAD, 10 runs (303 atoms): 799 to 2,002 s each on 16 vCPUs (AMD EPYC, Intel Xeon).", "r²SCAN relaxation of the stack in the DFT code, 10 runs (393 atoms): 283 to 807 s each on 16 vCPUs (AMD EPYC)."]}